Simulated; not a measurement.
{"formula": "CsAcSe2", "space_group": "R-3m", "property": "orbital make-up of the electronic states", "method": {"name": "r²SCAN+rVV10, with Löwdin's projections of the states", "program": "our DFT code", "known_error": "In our tests on 61 crystals, our DFT code and VASP agreed within 0.05 eV on a centre and 1 point on a share nine times in ten, but another choice of orbitals often changes a share by 10 to 60% of itself, and typically moves a centre by 0.1 eV, or by 0.3 for an early metal's d and 0.7 for a metal's p."}, "notes": ["Our DFT code projects the states on free atoms' orbitals, made orthogonal by Löwdin's method, and our own script averages over energy, so counts and shares are approximate.", "A shell's centre is the mean energy of the middle 80% of its filled states, over all its element's atoms, and its marks are the means around their 10% and 90% points. Its count includes its share of the bonds, so a formally empty shell has one too.", "Energies are from the valence-band top, and states are counted down to −12 eV, or −17 for Cs 5p, Ac 6d and Se 4p. A shell may have gaps between its marks, so its centre is a mean and needn't be a level. Weight in a distant band can pull a mark far out, and the centre too.", "The shares of the highest filled and the lowest empty state are means over any states that are degenerate with them. Those within 0.3 eV can differ, since a flatter band nearby can outweigh that state.", "The rest of the states lies in shells that aren't named, such as most elements' outer s, or in no orbital, as between the atoms. Most metals' empty p shells aren't projected on, so their neighbours' counts and shares take in part of that weight.", "The empty d shell of Cs isn't projected on, so the other atoms' shares take in part of that weight.", "The d shell of Ac is wide enough to take in part of the neighbours' states, so its weight in the filled states can be too high.", "The f shell of Ac is empty in the free atom, so its count is mixed in from other states, and its weight in the filled states depends much on the projection.", "These states are calculated without spin–orbit coupling, which would split Cs 5p and Se 4p.", "The remaining notes are on the crystal's structure and ground state.", "The gap in r²SCAN+rVV10 is typically 20 to 30% too narrow, by our tests.", "With spin–orbit coupling a gap in r²SCAN+rVV10 is usually too narrow, so it needn't be nearer the real one than the gap without."], "structure": {"cell": {"a": 4.597, "c": 25.046}, "sites": [["Cs", "3a", 0, 0, 0], ["Ac", "3b", 0, 0, 0.5], ["Se", "6c", 0, 0, 0.233]], "relaxed_in": "r²SCAN+rVV10", "starting_structure": "a calculated one from the Alexandria database"}, "values": {"filled_shells": {"Cs 5p": {"electrons_per_atom": 6.0, "centre_eV": -7.64, "lower_mark_eV": -7.9, "upper_mark_eV": -7.5}, "Ac 6d": {"electrons_per_atom": 1.7, "centre_eV": null, "lower_mark_eV": null, "upper_mark_eV": -0.6}, "Ac 5f": {"electrons_per_atom": 0.4, "centre_eV": -1.73, "lower_mark_eV": -10.4, "upper_mark_eV": -0.1}, "Se 4p": {"electrons_per_atom": 4.8, "centre_eV": -0.83, "lower_mark_eV": -1.8, "upper_mark_eV": -0.2}}, "shares_within_0.3_eV_of_the_valence_band_top_percent": {"Se 4p": 88, "Ac 5f": 6, "Ac 6d": 2, "the rest": 4}, "shares_within_0.3_eV_of_the_conduction_band_bottom_percent": {"Ac 6d": 66, "Se 4p": 6, "Ac 5f": 2, "the rest": 26}, "shares_of_the_highest_filled_state_percent": {"Se 4p": 88, "Ac 5f": 10, "the rest": 2}, "shares_of_the_lowest_empty_state_percent": {"Ac 6d": 68, "Se 4p": 5, "the rest": 27}}, "ground_state": {"method": "r²SCAN+rVV10", "program": "our DFT code", "energy_above_hull_meV_per_atom": 0, "magnetic_order": "none"}, "notes_on_the_results": {"notes": ["Part of Ac 6d lies far down, among the s bands, which pull its lower mark down to −10.9 eV, and can pull its centre too, which comes out at −2.44 eV, so neither is given as a value.", "The highest energy at which Cs 5p holds most of the states is −7.43 eV, and the next band begins 5.20 eV above that."]}, "run_times": {"this_property": ["Our DFT code, r²SCAN+rVV10 single point with density of states (4 atoms, 7×7×7 k-mesh, 14×14×14 k-mesh for the density of states): 10 s on 16 vCPUs (AMD EPYC)."]}}